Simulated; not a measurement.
{"material": "amorphous Al₆₅Ca₁₉P₁₆ oxide", "family": "silicate glasses and oxynitrides", "design": {"base": "Al", "second": "Ca", "second_percent": 19, "third": "P", "third_percent": 16, "fourth": null, "fourth_percent": 0, "nitrogen": 0}, "nominal_atomic_percent": {"Al": 25.34, "Ca": 7.41, "O": 61.01, "P": 6.24}, "method": "One cell of this glass, which learned potentials quenched from the melt and DFT then relaxed. One cell's values scatter about the glass's. Springs kept the hot anions from pairing. So fast a quench leaves more disorder than a real glass has, and the composition may really crystallise or unmix. VASP then calculated the cells in r²SCAN+rVV10 at one k-point, without spin. A cell counts as relaxed if no force is over 0.15 eV/Å. A learned potential proposes how the ions follow a strain or a field, and directions in which it slides are pinned. That can leave one cell's modulus a fifth too high. The moduli are Voigt's averages, an upper bound. Neighbours are counted within 1.32 times the cation's usual distance to its three nearest anions, and their means are over the cations. The mean bond length averages each kind of bond's median. The formation energy is from the elements' crystals and molecules, whose runs had their own cutoff and k-meshes, with no correction. The electrons' responses are plain r²SCAN's. The spectrum is of independent electrons on a finer mesh, with the empty bands raised by HSE06's shift. Tauc's line is fitted where α is 30,000 to 200,000 per cm, and no gap is given where it ends well below the cells' lowest transitions. The index is at 633 nm, from ε∞ in a finite field, with that spectrum's dispersion.", "check_against_measurements": {"summary": "Against measurements on dense films and bulk glasses of oxides and oxynitrides, this method's mean error, and its root-mean-square error in a change, were: density 1% low and 5% (45 cases); Young's modulus 18% low and 21% (29 cases); index 1% high and 3% (34 cases); dielectric constant κ 3% low and 37% (76 cases); Tauc gap 13% low and 23% (31 cases, and 1 with no value). Over amorphous materials of all sorts, they were 1% high and 2% for 50 bond lengths, and 1% high and 13% for 53 coordination numbers. No formation energy or thermal conductivity was compared.", "properties": {"density": {"bar": "met", "least_change_taken_as_resolved": "12%"}, "Young's modulus": {"bar": "missed, with an error in a change of 21% (23% among films), against a bar of 11% and 64% for predicting no change", "least_change_taken_as_resolved": "26%"}, "refractive index": {"bar": "missed, with an error in a change of 4.1% among films, against a bar of 3.5% and 19% for predicting no change", "least_change_taken_as_resolved": "7%"}, "dielectric constant κ": {"bar": "missed, with an error in a change of 37% (45% among films), against a bar of 15% and 90% for predicting no change", "least_change_taken_as_resolved": "57%"}, "Tauc gap": {"bar": "missed, with an error in a change of 23%, against a bar of 9% and 39% for predicting no change", "least_change_taken_as_resolved": "26%"}, "mean bond length": {"bar": "missed, with an error in a change of 2.7% among films, against a bar of 2% and 22% for predicting no change", "least_change_taken_as_resolved": "4%"}, "mean coordination number": {"bar": "missed, with an error in a change of 13% (15% among films), against a bar of 10% and 69% for predicting no change", "least_change_taken_as_resolved": "17%"}}}, "atoms_in_the_cell": {"Al": 26, "Ca": 8, "O": 62, "P": 6}, "density_g_per_cm3": 2.916, "youngs_modulus_gpa": 105.13, "mean_coordination": 4.625, "mean_bond_length_angstrom": 1.912, "formation_energy_ev_per_atom": -3.148, "bulk_modulus_gpa": 89.143, "shear_modulus_gpa": 40.328, "failures": [], "structure_from_the_learned_potential": {"cubic_cell_side_angstrom": 10.766, "positions_angstrom": {"Al": [[7.158, 7.877, 2.227], [2.872, 6.204, 8.464], [4.241, 7.84, 4.125], [10.172, 4.293, 2.698], [4.339, 9.248, 6.394], [10.284, 8.02, 6.29], [6.049, 10.221, 2.711], [5.126, 1.356, 5.216], [9.773, 8.952, 3.451], [8.544, 6.172, 4.595], [8.291, 2.636, 1.188], [1.269, 4.057, 7.784], [1.892, 2.486, 3.08], [5.453, 5.944, 6.18], [4.319, 4.842, 3.408], [3.618, 3.902, 6.507], [3.231, 3.956, 10.039], [3.16, 10.609, 3.669], [3.66, 6.639, 0.706], [7.886, 1.489, 6.325], [9.781, 9.662, 8.825], [8.111, 10.29, 0.19], [7.436, 3.507, 4.099], [0.677, 2.777, 0.458], [8.742, 0.773, 3.698], [6.36, 5.052, 1.541]], "Ca": [[4.85, 2.308, 1.716], [0.755, 10.389, 1.014], [1.43, 5.723, 4.753], [9.965, 6.395, 9.167], [6.47, 2.613, 9.512], [3.499, 1.166, 8.498], [7.162, 8.901, 5.45], [0.63, 1.928, 5.582]], "O": [[2.9, 9.858, 2.053], [9.48, 8.235, 7.842], [4.831, 7.64, 5.8], [1.808, 3.958, 6.102], [6.074, 4.157, 3.1], [8.648, 4.818, 3.387], [7.314, 9.47, 1.5], [6.684, 2.191, 5.161], [0.498, 3.384, 3.703], [1.338, 1.178, 7.673], [10.3, 6.811, 0.531], [1.647, 4.045, 10.709], [3.072, 10.397, 10.407], [5.658, 8.473, 3.19], [7.562, 9.77, 9.314], [10.604, 3.026, 8.088], [9.718, 9.736, 10.574], [4.274, 8.318, 0.597], [7.503, 10.684, 7.063], [7.899, 1.258, 0.232], [5.294, 10.526, 5.808], [7.327, 10.542, 3.871], [8.689, 5.047, 8.042], [3.404, 6.411, 3.655], [3.649, 5.701, 9.966], [2.869, 3.514, 8.344], [3.295, 9.212, 4.676], [0.855, 9.523, 8.761], [9.717, 0.62, 8.197], [7.783, 2.744, 7.598], [3.331, 3.44, 3.001], [4.609, 5.436, 1.6], [5.082, 10.638, 1.161], [10.094, 6.498, 5.415], [1.984, 7.011, 1.094], [4.648, 4.654, 5.164], [9.906, 3.406, 1.15], [9.254, 1.389, 5.272], [5.732, 0.631, 8.714], [9.727, 9.207, 5.173], [8.465, 7.696, 3.421], [5.72, 9.031, 7.779], [2.743, 7.909, 8.706], [1.175, 5.704, 8.275], [1.471, 1.744, 1.579], [3.887, 5.628, 7.195], [0.427, 5.754, 2.607], [0.344, 8.239, 2.469], [0.378, 1.511, 10.017], [1.269, 8.159, 6.673], [4.755, 0.721, 3.489], [4.393, 2.723, 10.367], [9.856, 10.578, 2.748], [8.199, 4.246, 5.672], [7.094, 6.533, 1.228], [6.314, 4.735, 7.344], [2.055, 1.074, 4.127], [4.1, 2.209, 6.342], [2.965, 9.878, 7.344], [8.156, 2.28, 2.91], [7.005, 3.698, 0.649], [7.015, 6.53, 5.373]], "P": [[3.836, 9.787, 0.778], [6.557, 10.221, 8.226], [0.127, 1.551, 8.501], [1.911, 8.885, 7.881], [7.769, 4.269, 7.165], [0.553, 6.949, 1.611]]}}, "structure_relaxed_by_dft": {"cubic_cell_side_angstrom": 10.78, "positions_angstrom": {"Al": [[7.164, 7.888, 2.236], [2.87, 6.213, 8.476], [4.243, 7.847, 4.134], [10.179, 4.297, 2.701], [4.347, 9.265, 6.399], [10.305, 8.033, 6.295], [6.053, 10.236, 2.717], [5.13, 1.367, 5.224], [9.792, 8.959, 3.449], [8.555, 6.182, 4.598], [8.302, 2.631, 1.192], [1.264, 4.064, 7.783], [1.892, 2.486, 3.092], [5.456, 5.955, 6.188], [4.325, 4.843, 3.413], [3.625, 3.915, 6.514], [3.235, 3.965, 10.053], [3.161, 10.623, 3.679], [3.667, 6.646, 0.711], [7.89, 1.494, 6.325], [9.796, 9.68, 8.837], [8.119, 10.293, 0.19], [7.447, 3.512, 4.101], [0.679, 2.772, 0.464], [8.751, 0.77, 3.697], [6.365, 5.051, 1.545]], "Ca": [[4.828, 2.305, 1.711], [0.754, 10.398, 1.008], [1.431, 5.723, 4.751], [9.96, 6.404, 9.177], [6.484, 2.604, 9.533], [3.505, 1.18, 8.515], [7.17, 8.92, 5.461], [0.617, 1.929, 5.588]], "O": [[2.904, 9.885, 2.059], [9.503, 8.256, 7.846], [4.836, 7.653, 5.811], [1.814, 3.961, 6.104], [6.081, 4.162, 3.106], [8.662, 4.827, 3.393], [7.312, 9.476, 1.499], [6.692, 2.196, 5.161], [0.493, 3.384, 3.703], [1.347, 1.18, 7.679], [10.351, 6.822, 0.514], [1.66, 4.039, 10.743], [3.074, 10.409, 10.424], [5.663, 8.484, 3.199], [7.575, 9.793, 9.318], [10.624, 3.019, 8.084], [9.729, 9.748, 10.586], [4.263, 8.332, 0.608], [7.509, 10.71, 7.069], [7.915, 1.248, 0.238], [5.296, 10.551, 5.818], [7.333, 10.56, 3.873], [8.713, 5.04, 8.035], [3.414, 6.412, 3.667], [3.641, 5.713, 9.982], [2.863, 3.532, 8.357], [3.306, 9.226, 4.686], [0.859, 9.547, 8.767], [9.742, 0.621, 8.21], [7.779, 2.752, 7.597], [3.334, 3.436, 3.01], [4.612, 5.434, 1.601], [5.083, 10.652, 1.163], [10.107, 6.512, 5.416], [2.001, 7.01, 1.126], [4.653, 4.662, 5.171], [9.92, 3.4, 1.153], [9.26, 1.388, 5.273], [5.738, 0.629, 8.727], [9.758, 9.22, 5.171], [8.476, 7.711, 3.427], [5.738, 9.047, 7.78], [2.729, 7.916, 8.726], [1.168, 5.712, 8.283], [1.472, 1.736, 1.589], [3.894, 5.638, 7.21], [0.42, 5.756, 2.606], [0.342, 8.238, 2.47], [0.387, 1.522, 10.023], [1.271, 8.183, 6.687], [4.757, 0.721, 3.498], [4.403, 2.732, 10.374], [9.862, 10.585, 2.744], [8.205, 4.251, 5.673], [7.1, 6.535, 1.246], [6.331, 4.76, 7.348], [2.064, 1.081, 4.146], [4.124, 2.226, 6.367], [2.977, 9.884, 7.367], [8.172, 2.285, 2.916], [7.017, 3.695, 0.656], [7.02, 6.542, 5.373]], "P": [[3.836, 9.802, 0.785], [6.567, 10.24, 8.232], [0.139, 1.55, 8.508], [1.915, 8.899, 7.899], [7.776, 4.276, 7.165], [0.566, 6.95, 1.616]]}}, "run_times": ["melt and quench on the learned potential PET-MAD-S 1.6 (with VASP's single points, to correct its pressure), 6 runs (100 to 102 atoms): 4,630 to 6,630 s each on 4 vCPUs (AMD EPYC, Intel Xeon).", "r²SCAN+rVV10 relaxation in VASP, 6 runs (100 to 102 atoms): 200 to 934 s each on 16 vCPUs (AMD EPYC, Intel Xeon).", "r²SCAN response to a field in VASP, 4 runs (100 to 102 atoms): 664 to 2,480 s each on 16 vCPUs (AMD EPYC, Intel Xeon).", "r²SCAN+rVV10 force constants in VASP, 4 runs (100 to 102 atoms): 351 to 1,904 s each on 16 vCPUs (AMD EPYC, Intel Xeon).", "r²SCAN+rVV10 elastic constants in VASP, 6 runs (100 to 102 atoms): 884 to 1,880 s each on 16 vCPUs (AMD EPYC).", "HSE06 levels in VASP, 4 runs (100 to 102 atoms): 146 to 234 s each on 16 vCPUs (AMD EPYC, Intel Xeon).", "r²SCAN optical spectrum in VASP, 4 runs (100 to 102 atoms): 593 to 874 s each on 16 vCPUs (AMD EPYC)."]}